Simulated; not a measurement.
{"formula": "Rb", "space_group": "I4/mmm", "property": "Bader charges", "method": {"name": "r²SCAN, with Bader's analysis of the density", "program": "our DFT code", "known_error": "In our tests on over 100 crystals, our DFT code's and VASP's mean charges of an element differed by 0.01 e in the median, and by about 0.3 e at most, in perchlorates, where our DFT code's match a calculation with all the electrons."}, "notes": ["A Bader charge is not an oxidation state: in a salt it's usually smaller, and in an alloy it also counts how the atoms share the space.", "Our own script averages the atoms' charges, and gives any maximum of the density on a bond between two like atoms of a non-metal or metalloid to those atoms.", "Electrons between the atoms, as in an electride, count as an atom's unless the density has a maximum there."], "values": {"mean_charges_e": {"Rb": 0.0}, "mean_basin_volumes_Å3": {"Rb": 94.8}}, "structure": {"cell": {"a": 5.777, "c": 5.679}, "sites": [["Rb", "2a", 0, 0, 0]], "relaxed_in": "r²SCAN", "starting_structure": "a calculated one from the Materials Project"}, "ground_state": {"method": "r²SCAN", "program": "our DFT code", "energy_above_hull_meV_per_atom": 0, "magnetic_order": "none"}, "run_times": {"this_property": ["Our DFT code, r²SCAN single point with Bader charges (1 atom, 2,304 k-points): 5 s on 4 vCPUs (AMD EPYC)."]}}